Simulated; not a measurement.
{"formula": "K3Ce3PuS8", "space_group": "R-3m", "property": "band gap", "method": {"name": "HSE06, without phonons or spin–orbit coupling", "program": "dft", "known_error": "We have no test on such magnets, and in our tests on four magnetic dioxides of actinides HSE06 missed the measured gap by 0.3 eV on average."}, "notes": ["HSE06 with spin–orbit coupling isn't set up here for magnets.", "Spin–orbit coupling, which is left out, splits a partly filled f shell, and may change this gap markedly.", "Coordinates of k are in the reciprocal axes of the conventional cell.", "The remaining notes are on the crystal's structure and ground state.", "One compound that might be among its lowest competing phases, CePu₂S₅ (structure by analogy, space group Pna2_1, with 32 atoms in its primitive cell), went uncalculated, so the energy above the hull may be too low.", "r²SCAN leaves the 4f electron of trivalent Ce at the Fermi level, which can make an insulator a metal. A partly filled 4f shell has several states in r²SCAN, and a calculation can end in one that is up to 0.1 eV per atom above the lowest.", "A partly filled 5f shell has several states in r²SCAN, and a calculation can end in one that is up to 0.1 eV per atom above the lowest, with another gap and another ranking of the magnetic orders.", "r²SCAN+rVV10 can give a metal moments that are too large, or that the real one lacks, and can choose the wrong order."], "caution": "The crystal's structure or ground state is in some doubt; see the notes after the results.", "structure": {"cell": {"a": 8.307, "c": 21.878}, "sites": [["K", "9d", 0.5, 0, 0.5], ["Ce", "9e", 0.5, 0, 0], ["Pu", "3a", 0, 0, 0], ["S", "6c", 0, 0, 0.2638], ["S", "18h", 0.1635, 0.8365, 0.0666]], "relaxed_in": "r²SCAN+rVV10", "starting_structure": "a calculated one from the Alexandria database"}, "values": {"band_gap_eV": 1.23, "gap_type": "direct", "valence_top_at": "zone-boundary point k = (0, 0, 1.5)", "conduction_bottom_at": "zone-boundary point k = (0, 0, 1.5)", "least_direct_gap_eV": 1.23, "band_gap_with_spin_orbit_eV": null}, "ground_state": {"method": "r²SCAN+rVV10", "program": "dft", "energy_above_hull_meV_per_atom": 17, "band_gap_eV": 0.0, "band_gap_with_spin_orbit_eV": 0.0, "magnetic_order": "ferromagnetic", "kind_of_order_is_decided_in_this_method": false}, "notes_on_the_results": {"notes": ["Both edges belong to the majority spin.", "The valence bands are as high at the zone-boundary point k = (0, 0.5, 1), to within 0.01 eV.", "The structure was relaxed as a metal's, since r²SCAN+rVV10 leaves it no gap.", "The remaining notes are on the crystal's structure and ground state.", "The ground state's moments on plutonium are the spins alone, without the orbital moments that spin–orbit coupling brings. The real moments on plutonium, and their order, may be quite different, or they may vanish.", "The magnetic order is undecided, since the lowest states are too close to rank with confidence.", "The ground state's Fermi level lies less than 0.1 eV below a gap of about 0.5 eV, with 1 hole between them for every 15 atoms. r²SCAN puts the filled 5f levels of plutonium too high and the empty ones too low, which can close a gap, and then makes its magnetic order unreliable."]}, "run_times": {"this_property": ["HSE06 single point with band energies (15 atoms, 36 k-points, bands at 6 k-points, spin-polarised): 73 min on 16 vCPUs (AMD EPYC).", "PBEsol+U single point, with its SCF unconverged, 2 runs (15 atoms, 6 k-points, spin-polarised): 6.2 to 6.5 min each on 4 vCPUs (Intel Xeon).", "PBEsol+U single point, 2 runs (15 atoms, 6 k-points, spin-polarised): 22 s to 4.6 min each on 4 vCPUs (Intel Xeon).", "PBEsol+U search for the lowest filling of the orbitals (15 atoms, 6 k-points, spin-polarised, light settings): 2.4 min on 4 vCPUs (Intel Xeon).", "HSE06 single point with band energies, with its SCF unconverged, 2 runs (15 atoms, 36 k-points, bands at 6 k-points, spin-polarised): 3.6 to 8.7 min each on 32 vCPUs (Intel Xeon).", "Together these used 27 vCPU-hours."]}}